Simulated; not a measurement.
{"formula": "Na2In2GeS6", "space_group": "Cc", "property": "relaxed structure and ground state", "method": {"name": "LDA", "program": "dft", "in_general": "The crystal is relaxed with density functional theory in a plane-wave PAW code, using LDA, the local density approximation, with spin. DFT starts from a learned potential's guess (PET-MAD or PET-OMat) where that lies near the starting structure, and from the starting structure too where the guess goes far. A few collinear magnetic orders are tried wherever a moment survives, and the relaxation keeps the starting symmetry unless such an order lowers it. All this is at 0 K, for perfectly ordered crystals, without zero-point energy, spin–orbit coupling, a Hubbard U or long-range dispersion forces.", "caveats": ["Its PAW files were made for PBE, and in tests two programs' LDA formation energies typically differed by 0.01 eV per atom, and by 0.02 in oxides."]}, "structure": {"cell": {"a": 11.952, "b": 7.685, "c": 12.113, "beta": 109.39}, "sites": [["Na", "4a", 0, 0.076, 0], ["Na", "4a", 0.2196, 0.3001, 0.6697], ["In", "4a", 0.0401, 0.4191, 0.3127], ["In", "4a", 0.3516, 0.0663, 0.0051], ["Ge", "4a", 0.2929, 0.2265, 0.2522], ["S", "4a", 0.0192, 0.2739, 0.4824], ["S", "4a", 0.2111, 0.0001, 0.8067], ["S", "4a", 0.214, 0.2576, 0.0615], ["S", "4a", 0.2535, 0.4587, 0.3421], ["S", "4a", 0.4153, 0.196, 0.624], ["S", "4a", 0.4878, 0.2316, 0.3008]], "relaxed_in": "LDA", "starting_structure": "a measured one from the Crystallography Open Database", "before_relaxation": {"space_group": "Cc", "cell": {"a": 12.165, "b": 7.821, "c": 12.236, "beta": 108.66}, "sites": [["Na", "4a", 0, 0.0716, 0], ["Na", "4a", 0.2191, 0.316, 0.6571], ["In", "4a", 0.0347, 0.4207, 0.3075], ["In", "4a", 0.3517, 0.0651, 0.0025], ["Ge", "4a", 0.2895, 0.2224, 0.2519], ["S", "4a", 0.0154, 0.2778, 0.4767], ["S", "4a", 0.2127, 0.0024, 0.807], ["S", "4a", 0.2176, 0.2513, 0.0634], ["S", "4a", 0.2451, 0.4546, 0.3344], ["S", "4a", 0.4148, 0.1922, 0.6213], ["S", "4a", 0.4804, 0.2276, 0.3013]]}}, "values": {"volume_Å3_per_atom": 23.85, "density_g_per_cm3": 3.42, "formation_energy_eV_per_atom": -0.761, "band_gap_eV": 2.1, "least_direct_gap_eV": 2.1, "magnetic_order": "none"}, "measured": ["Measured at an unlisted temperature: a = 12.165 Å, b = 7.821 Å, c = 12.236 Å and β = 108.66° (Yohannan and Vidyasagar, Journal of Solid State Chemistry, 2016; COD 1561503). The relaxed volume is 4.8% smaller. In the measured cell, the relaxed fractional coordinates put every atom within 0.18 Å of its measured place."], "notes_on_the_results": {"notes": ["Relaxed Na₂In₂GeS₆: space group Cc, 22 atoms in the primitive cell, 23.85 Å³ per atom, 3.42 g/cm³", "Neighbours: Na1 has 5 S (2 at 2.71, 2 at 2.79 and 1 at 2.94 Å) [distorted NaS₅ trigonal bipyramid]. Na2 has 4 S (2 at 2.70, 1 at 2.72 and 1 at 2.86 Å) [NaS₄, with angles of 95 to 124°]. In1 and In2 have 4 S at 2.42 to 2.48 Å [InS₄ tetrahedron, angles 95 to 117°]. Ge has 4 S (3 at 2.20 and 1 at 2.22 Å) [GeS₄ tetrahedron, angles 103 to 118°]. S1 and S5 have 2 In at 2.42 to 2.45 Å (101 to 103° apart) and 2 Na at 2.70 to 2.71 Å. S2, S3 and S6 have 1 Ge at 2.20 Å, 1 In at 2.47 to 2.48 Å (Ge–S–In 98 to 103°) and 1 Na at 2.79 to 2.86 Å. S4 has 1 Ge at 2.22 Å, 1 In at 2.47 Å and 2 Na at 2.72 and 2.94 Å. The shortest In–Ge distance is 3.52 Å, Na–Ge 3.54 Å, In–In 3.74 Å, Na–In 3.84 Å and Na–Na 3.99 Å.", "DFT ends in this structure both from the starting structure and from a learned potential's guess.", "Formation energy: −0.761 eV per atom, from bcc Na (space group Im-3m), tetragonal In (space group I4/mmm), Ge (space group Fd-3m) and orthorhombic S₈ (space group Fddd).", "Magnetism: no moments survive from a start with parallel spins.", "Band gap (LDA): 2.10 eV, direct, at Γ."]}, "run_times": {"this_calculation": ["The learned potential PET-MAD, first guess at the structure, which DFT may not use (22 atoms): 15 s on 4 vCPUs (AMD EPYC).", "LDA single point, 3 runs (22 atoms): from 32 s (24 k-points, spin-polarised) to 33 s (72 k-points) on 4 vCPUs (AMD EPYC), summing to 98 s.", "LDA relaxation (22 atoms, 24 k-points, 7 steps): 9 s on 16 vCPUs (AMD EPYC).", "LDA relaxation (22 atoms, 15 k-points, 5 steps): 27 s on 4 vCPUs (AMD EPYC).", "LDA single point with band energies (22 atoms, 24 k-points, bands at 54 k-points): 25 s on 16 vCPUs (AMD EPYC).", "LDA single point with band energies (22 atoms, 24 k-points, bands at 5 k-points): 14 s on 4 vCPUs (AMD EPYC).", "Together these used 19 vCPU-minutes."]}}